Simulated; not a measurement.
{"formula": "La6Ge2PSe3", "space_group": "C2/m", "property": "plasma frequency and Fermi velocity", "method": {"name": "r²SCAN+rVV10", "program": "The DFT code and BoltzTraP2 26.3.1", "known_error": "In our tests on 28 metals, its plasma frequencies missed the measured ones by 13% in the median and were mostly too high, most of all in the magnets Fe and FeSn, at 1.7 and 2.6 times the measured."}, "notes": ["BoltzTraP2 interpolated the bands from 1171 irreducible k-points. The sums over the Fermi surface are at 300 K, without spin–orbit coupling. The plasma frequency is Drude's, unscreened. All electrons are taken to have one mean free path λ, which isn't calculated. Correlations that make electrons heavier are left out."], "structure": {"cell": {"a": 18.982, "b": 4.349, "c": 8.705, "beta": 103.41}, "sites": [["La", "4i", 0.1633, 0, 0.0882], ["La", "4i", 0.1687, 0, 0.5776], ["La", "4i", 0.4973, 0, 0.7589], ["Ge", "4i", 0.3346, 0, 0.6694], ["P", "2a", 0, 0, 0], ["Se", "2c", 0, 0, 0.5], ["Se", "4i", 0.3338, 0, 0.1663]], "relaxed_in": "r²SCAN+rVV10", "starting_structure": "a calculated one from the Alexandria database"}, "values": {"plasma_frequency_eV": 2.69, "rms_fermi_velocity_1e5_m_per_s": 5.99, "resistivity_times_mean_free_path_1e-16_ohm_m2": 41.2, "lowest_plasma_frequency_eV": 2.51, "highest_plasma_frequency_eV": 2.81, "resistivity_times_mean_free_path_along_best_axis_1e-16_ohm_m2": 36.8, "resistivity_times_mean_free_path_along_worst_axis_1e-16_ohm_m2": 48.9}, "ground_state": {"method": "r²SCAN+rVV10", "program": "dft", "energy_above_hull_meV_per_atom": 0, "magnetic_order": "none"}, "notes_on_the_results": {"notes": ["The plasma frequency is 2.81 eV along b, 2.74 at 13° from the normal to the ab plane and 2.51 at 13° from a, with a root mean square of 2.69. On their own k-mesh, these sums have 0.22 states per eV and atom at the Fermi level.", "The resistivity times λ is 36.8 × 10⁻¹⁶ Ω m² along b, 39.7 at 9° from the normal to the ab plane and 48.9 at 9° from a, with a harmonic mean of 41.2."]}, "run_times": {"this_property": ["r²SCAN+rVV10 single point with band energies, 7 runs (12 atoms, 135 k-points): from 14 s (bands at 69 k-points) to 69 s (bands at 1,171 k-points) on 16 vCPUs (AMD EPYC), summing to 4.2 min.", "BoltzTraP2, band interpolation and Boltzmann transport, 4 runs (12 atoms): from 3 s (4 bands, 69 irreducible k-points) to 6 s (5 bands, 1,171 irreducible k-points) on 4 vCPUs (AMD EPYC), summing to 16 s.", "Together these used 67 vCPU-minutes."]}}